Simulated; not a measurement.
{"formula": "C9H14Br2N4", "space_group": "P2_1/m", "property": "band gap", "method": {"name": "HSE06, without phonons or spin–orbit coupling, but for the values that name the coupling", "program": "dft", "known_error": "In our tests on crystals of molecules or rare-gas atoms, HSE06's gap was 2 to 4.6 eV narrower than our G₀W₀'s and 3.8 narrower than one measured band gap, though 0.3 above one edge of absorption."}, "notes": ["Coordinates of k are in the reciprocal axes of the conventional cell."], "values": {"band_gap_eV": 4.32, "gap_type": "direct", "valence_top_at": "Γ", "conduction_bottom_at": "Γ", "least_direct_gap_eV": 4.32, "band_gap_with_spin_orbit_eV": 4.24}, "structure": {"cell": {"a": 4.583, "b": 11.171, "c": 11.652, "beta": 94.57}, "sites": [["C", "2e", 0.1581, 0.25, 0.1645], ["C", "4f", 0.335, 0.504, 0.8333], ["C", "4f", 0.3307, 0.0847, 0.6351], ["C", "4f", 0.3644, 0.083, 0.2846], ["C", "4f", 0.4759, 0.5965, 0.8897], ["H", "2e", -0.0124, 0.25, 0.2247], ["H", "2e", 0.0663, 0.25, 0.0748], ["H", "4f", 0.1761, 0.0603, 0.8592], ["H", "4f", 0.1803, 0.1468, 0.6714], ["H", "4f", 0.2144, 0.0326, 0.5667], ["H", "4f", 0.2471, 0.1042, 0.3589], ["H", "4f", 0.4563, 0.6334, 0.9746], ["H", "4f", 0.4885, 0.6337, 0.3983], ["N", "4f", 0.3356, 0.1435, 0.1851], ["N", "4f", 0.4392, 0.0027, 0.726], ["Br", "2e", 0.8393, 0.25, 0.8646], ["Br", "2e", 0.8461, 0.25, 0.4376]], "relaxed_in": "r²SCAN+rVV10", "starting_structure": "a measured one from the Crystallography Open Database"}, "ground_state": {"method": "r²SCAN+rVV10", "program": "dft", "energy_above_hull_meV_per_atom": 217, "band_gap_eV": 3.44, "magnetic_order": "none"}, "notes_on_the_results": {"notes": ["The valence bands are as high at the zone-boundary point k = (0, 0.5, 0.5), to within 0.01 eV.", "The gap with spin–orbit coupling is HSE06's, less the 0.08 eV that the coupling takes from the gap in r²SCAN on this structure.", "The remaining notes are on the crystal's structure and ground state.", "Its volume ends 7% smaller than in the measured structure from which it began. The calculation leaves out thermal and zero-point expansion."]}, "run_times": {"this_property": ["HSE06 single point with band energies (58 atoms, 8 k-points, bands at 5 k-points): 22 s on 16 vCPUs (AMD EPYC).", "r²SCAN single point, 2 runs (58 atoms): 6 s (20 k-points) and 12 s (72 k-points) on 16 vCPUs (AMD EPYC).", "r²SCAN single point with band energies, 2 runs (58 atoms, 20 k-points): 11 s (bands at 16 k-points) and 20 s (bands at 68 k-points) on 16 vCPUs (AMD EPYC).", "r²SCAN+SOC single point with band energies (58 atoms, 20 k-points, with a search for the band edges over many further k-points): 23 s on 16 vCPUs (AMD EPYC).", "Together these used 25 vCPU-minutes.", "Of these, the runs added for a study of the band edges with spin–orbit coupling (methods run: r²SCAN, r²SCAN+SOC) used 19 vCPU-minutes.", "A calculation may also rest on runs that weren't added for it."]}}